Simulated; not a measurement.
{"series": "Ions by the loss of Cp from HfCpHₙ, in the gas", "what_changes": "the number of H ligands, n", "about": "These values are gathered from the members' own records, and the series may have further members that aren't given here. A pair of members is compared in the methods that have both. The methods disagree on it if two put it in opposite orders, each by more than any stated margin, and it's otherwise too close to tell if one is within that margin. Signs are counted likewise. A percentage is null where the mean size is within the margin. Agreement between methods doesn't show that they're right.", "quantities": [{"quantity": "the threshold at 0 K of dissociative attachment, with the electron on what is lost, in eV", "methods_and_checks": ["A threshold is the least energy that an electron has to bring for the parts at rest, with no barrier or resonance calculated, and a negative one means that the step gives out energy. Single points in PySCF, in a triple-zeta basis with diffuse functions (quadruple zeta for CCSD(T)), on ωB97X-D3(BJ) structures, with a shared spin–orbit shift and, unless the value is vertical, zero-point energy. A member may never have been made. Each ion has the lowest form that any start reached. Other isomers weren't searched for, and may lie lower. Thresholds of attachment aren't checked against measurements."], "members": [{"member": "e⁻ + HfCp → Hf + Cp⁻", "note": "In the reference determinant of CCSD(T), HfCp is a mixture of spins (⟨S²⟩ is 0.97, against 0.75 for a pure doublet), which makes CCSD(T) and B2GP-PLYP-D3(BJ) less sure. One determinant may give only part of the spin–orbit lowering of the free Hf, so thresholds that produce it may be too high.", "ωB97M-V": 2.42, "PBE0-D3(BJ)": 2.54, "r²SCAN-D4": 2.57, "B2GP-PLYP-D3(BJ)": 2.48, "CCSD(T)": 2.56}, {"member": "e⁻ + HfCpH → HfH + Cp⁻", "note": "The methods disagree on the spin of HfCpH: the triplet is lower in r²SCAN-D4, by up to 0.05 eV. The relaxed HfCpH is taken as the singlet in every method. In ωB97M-V, HfCpH is a mixture of spins (⟨S²⟩ is 0.52, against 0.00 for a pure singlet), and no energy is corrected for that. Its own record has more doubts.", "ωB97M-V": 2.76, "PBE0-D3(BJ)": 2.89, "r²SCAN-D4": 2.86, "B2GP-PLYP-D3(BJ)": 2.86, "CCSD(T)": 2.69}, {"member": "e⁻ + HfCpH2 → HfH2 + Cp⁻", "note": "In ωB97M-V, HfH2 is a mixture of spins (⟨S²⟩ is 0.32, against 0.00 for a pure singlet), and no energy is corrected for that.", "ωB97M-V": 2.97, "PBE0-D3(BJ)": 3.03, "r²SCAN-D4": 3.03, "B2GP-PLYP-D3(BJ)": 3.14, "CCSD(T)": 2.98}, {"member": "e⁻ + HfCpH3 → HfH3 + Cp⁻", "ωB97M-V": 3.21, "PBE0-D3(BJ)": 3.14, "r²SCAN-D4": 3.09, "B2GP-PLYP-D3(BJ)": 3.28, "CCSD(T)": 3.21}], "agreement": {"margin": 0.05, "all methods": {"on_each_member's_sign": {"agree": 4, "disagree": 0}, "on_each_pair's_order": {"agree": 6, "disagree": 0}}, "PBE0-D3(BJ) against ωB97M-V": {"on_each_member's_sign": {"agree": 4, "disagree": 0}, "on_each_pair's_order": {"agree": 6, "disagree": 0}, "mean_difference": 0.06, "mean_absolute_difference_as_percent_of_the_mean_size": 3.3, "mean_absolute_difference_in_changes_between_members_as_percent_of_their_mean_size": 25.6}, "r²SCAN-D4 against ωB97M-V": {"on_each_member's_sign": {"agree": 4, "disagree": 0}, "on_each_pair's_order": {"agree": 6, "disagree": 0}, "mean_difference": 0.0475, "mean_absolute_difference_as_percent_of_the_mean_size": 3.8, "mean_absolute_difference_in_changes_between_members_as_percent_of_their_mean_size": 32.9}, "B2GP-PLYP-D3(BJ) against ωB97M-V": {"on_each_member's_sign": {"agree": 4, "disagree": 0}, "on_each_pair's_order": {"agree": 6, "disagree": 0}, "mean_difference": 0.1, "mean_absolute_difference_as_percent_of_the_mean_size": 3.5, "mean_absolute_difference_in_changes_between_members_as_percent_of_their_mean_size": 14.0}, "CCSD(T) against ωB97M-V": {"on_each_member's_sign": {"agree": 4, "disagree": 0}, "on_each_pair's_order": {"agree": 6, "disagree": 0}, "mean_difference": 0.02, "mean_absolute_difference_as_percent_of_the_mean_size": 1.9, "mean_absolute_difference_in_changes_between_members_as_percent_of_their_mean_size": 24.8}}}, {"quantity": "the threshold at 0 K of dissociative ionisation, in eV", "methods_and_checks": ["A threshold is the least energy that an electron has to bring for the parts at rest, with no barrier or resonance calculated, and a negative one means that the step gives out energy. Single points in PySCF, in a triple-zeta basis with diffuse functions (quadruple zeta for CCSD(T)), on ωB97X-D3(BJ) structures, with a shared spin–orbit shift and, unless the value is vertical, zero-point energy. A member may never have been made. Each ion has the lowest form that any start reached. Other isomers weren't searched for, and may lie lower. The check that follows covers only the members that are marked as within it. On 16 measured thresholds of dissociative ionisation (of halomethanes, three hydrides and three carbonyls), ωB97M-V is off by a mean of 0.25 eV (2.1%), which passes the limit of 3% that was set beforehand, as do its trends."], "members": [{"member": "e⁻ + HfCp → Hf⁺ + Cp + 2 e⁻", "note": "In the reference determinant of CCSD(T), HfCp is a mixture of spins (⟨S²⟩ is 0.97, against 0.75 for a pure doublet), which makes CCSD(T) and B2GP-PLYP-D3(BJ) less sure. In ωB97M-V, Hf⁺ is a mixture of spins (⟨S²⟩ is 0.91, against 0.75 for a pure doublet), and no energy is corrected for that. Its own record has more doubts.", "ωB97M-V": 10.66, "PBE0-D3(BJ)": 10.84, "r²SCAN-D4": 10.8, "B2GP-PLYP-D3(BJ)": 10.81, "CCSD(T)": 10.8}, {"member": "e⁻ + HfCpH → HfH⁺ + Cp + 2 e⁻", "note": "The methods disagree on the spin of HfCpH: the triplet is lower in r²SCAN-D4, by up to 0.05 eV. The relaxed HfCpH is taken as the singlet in every method. In ωB97M-V, HfCpH is a mixture of spins (⟨S²⟩ is 0.52, against 0.00 for a pure singlet), and no energy is corrected for that. Its own record has more doubts.", "ωB97M-V": 11.31, "PBE0-D3(BJ)": 11.37, "r²SCAN-D4": 11.33, "B2GP-PLYP-D3(BJ)": 11.44, "CCSD(T)": 11.36}, {"member": "e⁻ + HfCpH2 → HfH2⁺ + Cp + 2 e⁻", "ωB97M-V": 11.83, "PBE0-D3(BJ)": 11.78, "r²SCAN-D4": 11.79, "B2GP-PLYP-D3(BJ)": 11.93, "CCSD(T)": 11.87}, {"member": "e⁻ + HfCpH3 → HfH3⁺ + Cp + 2 e⁻", "ωB97M-V": 12.3, "PBE0-D3(BJ)": 12.22, "r²SCAN-D4": 12.23, "B2GP-PLYP-D3(BJ)": 12.43, "CCSD(T)": 12.34}], "agreement": {"margin": 0.05, "all methods": {"on_each_member's_sign": {"agree": 4, "disagree": 0}, "on_each_pair's_order": {"agree": 6, "disagree": 0}}, "PBE0-D3(BJ) against ωB97M-V": {"on_each_member's_sign": {"agree": 4, "disagree": 0}, "on_each_pair's_order": {"agree": 6, "disagree": 0}, "mean_difference": 0.0275, "mean_absolute_difference_as_percent_of_the_mean_size": 0.8, "mean_absolute_difference_in_changes_between_members_as_percent_of_their_mean_size": 16.4}, "r²SCAN-D4 against ωB97M-V": {"on_each_member's_sign": {"agree": 4, "disagree": 0}, "on_each_pair's_order": {"agree": 6, "disagree": 0}, "mean_difference": 0.0125, "mean_absolute_difference_as_percent_of_the_mean_size": 0.6, "mean_absolute_difference_in_changes_between_members_as_percent_of_their_mean_size": 12.7}, "B2GP-PLYP-D3(BJ) against ωB97M-V": {"on_each_member's_sign": {"agree": 4, "disagree": 0}, "on_each_pair's_order": {"agree": 6, "disagree": 0}, "mean_difference": 0.127, "mean_absolute_difference_as_percent_of_the_mean_size": 1.1, "mean_absolute_difference_in_changes_between_members_as_percent_of_their_mean_size": 2.8}, "CCSD(T) against ωB97M-V": {"on_each_member's_sign": {"agree": 4, "disagree": 0}, "on_each_pair's_order": {"agree": 6, "disagree": 0}, "mean_difference": 0.0675, "mean_absolute_difference_as_percent_of_the_mean_size": 0.6, "mean_absolute_difference_in_changes_between_members_as_percent_of_their_mean_size": 5.7}}}, {"quantity": "the threshold at 0 K of dissociative attachment, with the electron on what remains, in eV", "methods_and_checks": ["A threshold is the least energy that an electron has to bring for the parts at rest, with no barrier or resonance calculated, and a negative one means that the step gives out energy. Single points in PySCF, in a triple-zeta basis with diffuse functions (quadruple zeta for CCSD(T)), on ωB97X-D3(BJ) structures, with a shared spin–orbit shift and, unless the value is vertical, zero-point energy. A member may never have been made. Each ion has the lowest form that any start reached. Other isomers weren't searched for, and may lie lower. Thresholds of attachment aren't checked against measurements."], "members": [{"member": "e⁻ + HfCpH → HfH⁻ + Cp", "note": "The methods disagree on the spin of HfCpH: the triplet is lower in r²SCAN-D4, by up to 0.05 eV. The relaxed HfCpH is taken as the singlet in every method. In ωB97M-V, HfCpH is a mixture of spins (⟨S²⟩ is 0.52, against 0.00 for a pure singlet), and no energy is corrected for that. Its own record has more doubts.", "ωB97M-V": 4.32, "PBE0-D3(BJ)": 4.17, "r²SCAN-D4": 4.04, "B2GP-PLYP-D3(BJ)": 4.46, "CCSD(T)": 4.2}, {"member": "e⁻ + HfCpH2 → HfH2⁻ + Cp", "note": "In the reference determinant of B2GP-PLYP-D3(BJ), HfH2⁻ is a mixture of spins (⟨S²⟩ is 1.10, against 0.75 for a pure doublet), which makes B2GP-PLYP-D3(BJ) less sure.", "ωB97M-V": 4.22, "PBE0-D3(BJ)": 4.18, "r²SCAN-D4": 4.09, "B2GP-PLYP-D3(BJ)": 4.47, "CCSD(T)": 4.12}, {"member": "e⁻ + HfCpH3 → HfH3⁻ + Cp", "note": "The triplet of HfH3⁻ lies too close to its singlet to be sure of its spin. In the reference determinant of CCSD(T), HfH3⁻ is a mixture of spins (⟨S²⟩ is 0.38, against 0.00 for a pure singlet), which makes CCSD(T) less sure.", "ωB97M-V": 4.55, "PBE0-D3(BJ)": 4.36, "r²SCAN-D4": 4.17, "B2GP-PLYP-D3(BJ)": 4.63, "CCSD(T)": 4.39}], "agreement": {"margin": 0.05, "all methods": {"on_each_member's_sign": {"agree": 3, "disagree": 0}, "on_each_pair's_order": {"agree": 2, "disagree": 0, "too_close_to_tell": 1}}, "PBE0-D3(BJ) against ωB97M-V": {"on_each_member's_sign": {"agree": 3, "disagree": 0}, "on_each_pair's_order": {"agree": 2, "disagree": 0, "too_close_to_tell": 1}, "mean_difference": -0.127, "mean_absolute_difference_as_percent_of_the_mean_size": 2.9, "mean_absolute_difference_in_changes_between_members_as_percent_of_their_mean_size": 45.5}, "r²SCAN-D4 against ωB97M-V": {"on_each_member's_sign": {"agree": 3, "disagree": 0}, "on_each_pair's_order": {"agree": 2, "disagree": 0, "too_close_to_tell": 1}, "mean_difference": -0.263, "mean_absolute_difference_as_percent_of_the_mean_size": 6.0, "mean_absolute_difference_in_changes_between_members_as_percent_of_their_mean_size": 75.8}, "B2GP-PLYP-D3(BJ) against ωB97M-V": {"on_each_member's_sign": {"agree": 3, "disagree": 0}, "on_each_pair's_order": {"agree": 2, "disagree": 0, "too_close_to_tell": 1}, "mean_difference": 0.157, "mean_absolute_difference_as_percent_of_the_mean_size": 3.6, "mean_absolute_difference_in_changes_between_members_as_percent_of_their_mean_size": 51.5}, "CCSD(T) against ωB97M-V": {"on_each_member's_sign": {"agree": 3, "disagree": 0}, "on_each_pair's_order": {"agree": 3, "disagree": 0}, "mean_difference": -0.127, "mean_absolute_difference_as_percent_of_the_mean_size": 2.9, "mean_absolute_difference_in_changes_between_members_as_percent_of_their_mean_size": 18.2}}}]}